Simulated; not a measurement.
{"fragment": "Cl", "formula": "Cl", "covered_by": "Zn*, 16 in the cell, or 15.7 a nm²", "face": "Ru(0001)", "about": "Part of a network of reactions for the thermal atomic layer deposition of Ru on itself. The slab was cut from the crystal at rev-vdW-DF2's lattice (a = 2.711, c = 4.276 Å), and is 6.4 Å thick, with its lowest 50% of atoms held. In rev-vdW-DF2's tests of this slab with Cl, CO and an adatom, a finer k-mesh than the energies' moved an energy of adsorption by up to 0.01 eV (0.5%), a wider cell (where the site was the same) by 0.01 eV (0.6%), and more held layers by 0.07 eV (3.3%), where the percentages are of those energies' mean size.", "method": "Plane-wave PAW DFT in our DFT code. rev-vdW-DF2 made the structures and vibrations, from starts that learned potentials proposed, and r²SCAN+rVV10, optB88-vdW and RPBE are single points on those structures. optB88-vdW is close kin to rev-vdW-DF2, so their agreement shows little. RPBE has no dispersion, so it binds large fragments too weakly, to the slab and to each other. A star marks what is adsorbed. Energies are electronic, with no zero-point energy unless they say so. PET-MAD ran with D3 dispersion. The slab is Ru64, with its lowest 32 atoms held, in a cell of 1.02 nm² by 22.5 Å, with a dipole correction. Its k-mesh is 2×2 shifted for structures and 3×3 shifted for energies, which are extrapolated from a Gaussian smearing of 0.2 eV. Each energy had a search for lower electronic states. rev-vdW-DF2's also tested for a magnet, and the other methods have spin only where it found one. In a bond or a structure the slab's atoms are marked (s) and the layer's (l), and z is from the slab's highest atom under the layer alone. Atoms count as bonded within 1.22 times the sum of their covalent radii plus 0.1 Å, and hollows of different stacking aren't told apart. Wavenumbers are with the slab held still, so by the reduced mass the stretch of a bond to one of its atoms is too low, by up to about half where that atom is much the lighter. The layer is held still too, so the stretch of a heavy atom's bond to one of its light atoms can be several times too low. The layer serves as the surface. Its atoms stay near their places in the lowest arrangement found in which all touch the slab, and none of the slab's moves by over about 1.8 Å. Each energy is taken against that layer alone. Whatever the equation names is added to the whole layer. Whether such a layer would form, or last at a process's temperature, isn't tested here.", "the_layer_alone_in_rev-vdW-DF2": {"copies_by_their_bonds": {"Zn to 3 Ru": 16}, "contacts_of_bonding_length_between_copies": {"Zn–Zn": 48}}, "known_errors": ["Against 9 binding energies of H, O and small molecules on Ru, Rh and Ir, derived from measurements, the mean absolute error was 0.33 eV (29% of the mean size) in rev-vdW-DF2, 0.49 (43%) in r²SCAN+rVV10, 0.33 (29%) in optB88-vdW and 0.29 (25%) in RPBE. In rev-vdW-DF2, all of them were too strong. RPBE's error is mostly that of NH₃ and two alkanes, which it binds too weakly or not at all. In rev-vdW-DF2, 7 differences between them of over 0.2 eV (0.61 on average) were 25% off, and 100% had the right sign. So rev-vdW-DF2 missed our pass mark (0.2 eV and 25%, with differences under 50% off and 85% right in sign). Trends between faces are barely tested. No measured case had a halogen, a precursor or a large ligand, or was on Mo or a compound.", "That check is of clean faces. Among spectators only two values were checked, water's binding among O on Ru and CO's barrier to burning among O on Rh (with 0.44 of a layer, against the measured 0.5), and the mean absolute error was 0.18 eV (20% of the mean size) in rev-vdW-DF2, 0.33 (37%) in r²SCAN+rVV10, 0.18 (21%) in optB88-vdW and 0.27 (30%) in RPBE. These are too few for a pass.", "A lower arrangement may exist. A fragment that is no step's reactant has seldom had such a start.", "Of 161 random states and tops on covered faces, a search twice as long from another seed found one lower by over 0.1 eV for 29 (18%), by 1.12 eV at most, and only a higher one for 25. It found one for 1 of the 2 that had none.", "In 14 random cases with no spin in the narrower cells, VASP's r²SCAN+rVV10 gave the saddles' heights over their two ends within 0.008 eV of this program's on average (1.0% of their mean size), and 0.04 eV at worst."], "search": "The learned potential PET-MAD relaxed 32 starts. Another learned potential relaxed the lowest again, with more starts. DFT relaxed 4 of the proposed structures.", "reaction": "Cl(g) → Cl*", "its_energy_eV": {"covered": {"rev-vdW-DF2": -3.28, "r²SCAN+rVV10": -3.51, "optB88-vdW": -3.24, "RPBE": -2.71, "range": "0.80 eV, 25% of their mean size (0.27 eV without RPBE)", "signs": "agree"}, "clean": {"rev-vdW-DF2": -4.03, "r²SCAN+rVV10": -4.2, "optB88-vdW": -3.94, "RPBE": -3.39}}, "rise_from_the_clean_face_eV": {"rev-vdW-DF2": 0.75, "r²SCAN+rVV10": 0.69, "optB88-vdW": 0.69, "RPBE": 0.68, "range": "0.07 eV, 10% of their mean size (0.06 eV without RPBE)", "signs": "agree"}, "in_rev-vdW-DF2": {"bonded": "Cl to 3 Zn", "bonded_on_the_clean_face": "Cl to 3 Ru", "bonds_to_the_slab_Å": {"Cl1–Zn(l)": [2.52, 2.52, 2.52]}, "bader_charge_e": -0.58, "work_function_eV": {"the_layer_alone": 4.75, "with_it": 4.84}, "wavenumbers_cm-1": "85 86 196", "structure_Å": "Cl1 0.00 0.00 4.06; Zn(l) 0.00 -1.68 2.18; Zn(l) 1.45 0.84 2.18; Zn(l) -1.45 0.84 2.18"}, "run_times": ["a search for a fragment's layers with the learned potential PET-MAD (82 atoms): 614 s on 16 vCPUs (AMD EPYC).", "anneals by molecular dynamics, and relaxations with a learned potential, and not DFT (80 atoms): 106 s on one shared H100.", "relaxations with a learned potential, and not DFT, 2 runs (80 to 81 atoms): 1 to 3 s each on one shared H100.", "rev-vdW-DF2 relaxation of a slab in our DFT code, 6 runs (80 to 81 atoms): 33 to 69 s each on 16 vCPUs (AMD EPYC).", "rev-vdW-DF2 single point on a slab in our DFT code, with a search for lower electronic states, 3 runs (80 to 81 atoms): 36 to 344 s each on 16 vCPUs (AMD EPYC, Intel Xeon).", "a search for a fragment's poses with the learned potential PET-MAD (81 atoms): 47 s on 16 vCPUs (AMD EPYC).", "r²SCAN+rVV10 single point on a slab in our DFT code, with a search for lower electronic states, 2 runs (80 to 81 atoms): 110 to 181 s each on 16 vCPUs (AMD EPYC, Intel Xeon).", "optB88-vdW single point on a slab in our DFT code, with a search for lower electronic states, 2 runs (80 to 81 atoms): 39 to 56 s each on 16 vCPUs (AMD EPYC).", "RPBE single point on a slab in our DFT code, with a search for lower electronic states, 2 runs (80 to 81 atoms): 36 to 59 s each on 16 vCPUs (AMD EPYC).", "rev-vdW-DF2 force constants of an adsorbate by finite differences in our DFT code (81 atoms): 372 s on 16 vCPUs (Intel Xeon)."]}